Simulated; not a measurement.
{"material": "amorphous Ge₄₂Ti₂₇Nb₁₉Hf₁₂ oxide", "nominal_atomic_percent": {"Ge": 13.57, "Hf": 3.88, "Nb": 6.14, "O": 67.69, "Ti": 8.72}, "how_its_cells_were_made": "The learned potential PET-MAD-S 1.6 cooled 6 melts of about 100 atoms (starting temperature 3200 to 3900 K) at 71 to 86 K/ps, with its pressure corrected to DFT's, to 45% of their starting temperature, and then to 300 K in a few ps. VASP, in r²SCAN+rVV10 without spin, then relaxed each glass's atoms and volume at 0 K. Springs kept the hot anions from pairing. So fast a quench leaves more disorder than a real glass has, and the composition may really crystallise or unmix.", "cell": "Number 3 of 6. One cell's values scatter about the glass's.", "atoms_in_the_cell": {"Ge": 14, "Hf": 4, "Nb": 6, "O": 67, "Ti": 8}, "structure": {"method": "A learned potential's quench, last relaxed in r²SCAN+rVV10 by our DFT code.", "cubic_cell_side_angstrom": 10.846, "positions_angstrom": {"Ge": [[6.25, 0.42, 2.08], [1.78, 5.3, 0.07], [1.88, 8.59, 7.79], [3.48, 10.55, 3.25], [0.92, 0.71, 7.52], [7.05, 2.51, 10.43], [10.4, 9.62, 1.13], [8.19, 4.92, 8.92], [8.48, 7.49, 2.53], [6.89, 7.57, 5.16], [10.46, 2.61, 9.42], [10.77, 5.42, 2.41], [5.22, 4.16, 1.0], [6.36, 10.79, 8.82]], "Hf": [[6.7, 3.22, 3.88], [10.15, 7.94, 6.29], [2.15, 2.54, 1.73], [3.22, 10.28, 10.59]], "Nb": [[2.87, 2.48, 9.34], [0.65, 2.55, 4.72], [6.05, 0.2, 5.4], [4.13, 6.15, 7.07], [9.1, 10.71, 3.84], [9.63, 2.43, 1.58]], "O": [[4.63, 6.78, 8.76], [8.36, 6.66, 8.94], [7.6, 9.61, 8.87], [8.3, 7.17, 0.87], [0.53, 2.44, 0.14], [2.33, 5.62, 7.84], [3.78, 8.63, 0.8], [9.59, 9.17, 10.53], [6.97, 7.43, 3.41], [7.45, 4.27, 10.36], [7.24, 4.21, 7.64], [9.4, 9.39, 5.13], [9.95, 0.34, 1.81], [9.75, 4.1, 8.65], [0.8, 9.84, 7.04], [2.9, 6.54, 3.02], [2.7, 8.95, 3.36], [8.97, 2.22, 10.53], [10.55, 0.89, 4.46], [1.55, 1.63, 6.19], [5.21, 5.86, 0.69], [4.95, 10.63, 9.81], [0.57, 6.95, 1.73], [3.0, 5.8, 5.33], [6.04, 2.35, 5.79], [0.49, 7.53, 7.98], [5.83, 1.39, 3.5], [2.72, 6.73, 0.18], [3.81, 3.75, 2.0], [2.93, 4.09, 10.37], [9.43, 6.25, 3.38], [4.26, 10.63, 4.79], [6.6, 3.69, 1.95], [9.65, 4.32, 1.54], [5.5, 6.86, 5.91], [0.73, 7.6, 4.96], [7.96, 4.38, 4.82], [5.28, 3.0, 10.53], [6.94, 1.05, 0.62], [4.74, 4.46, 7.08], [5.13, 4.48, 4.14], [2.74, 8.93, 9.21], [4.2, 2.32, 8.15], [0.41, 5.62, 9.94], [0.34, 2.49, 2.69], [2.41, 3.25, 4.05], [7.44, 10.2, 2.75], [4.6, 10.65, 1.84], [6.24, 8.18, 10.54], [1.23, 3.25, 8.55], [1.41, 4.59, 1.63], [10.29, 1.22, 8.32], [2.99, 8.06, 6.51], [10.35, 5.81, 6.64], [3.02, 1.46, 0.2], [6.86, 1.72, 8.81], [5.66, 0.13, 7.21], [8.45, 2.12, 2.97], [1.32, 9.47, 0.97], [10.22, 3.33, 5.77], [0.26, 4.69, 4.02], [2.08, 0.67, 8.88], [9.66, 8.88, 2.62], [7.87, 0.68, 5.06], [8.4, 6.98, 5.83], [2.32, 0.88, 2.85], [6.59, 9.26, 5.42]], "Ti": [[2.46, 7.5, 4.7], [3.45, 4.75, 3.76], [9.55, 5.05, 5.12], [8.04, 8.12, 10.1], [5.88, 3.01, 7.43], [4.71, 7.28, 10.57], [0.62, 5.38, 8.13], [2.24, 7.82, 1.68]]}}, "density": {"method": "The volume that VASP's r²SCAN+rVV10 gave after the learned potential's quench.", "known_error": "It was 4% from the measured density (root mean square) in 45 oxide glasses and dense films.", "g_per_cm3": 4.87}, "thermal_conductivity": {"method": "Calculated by the harmonic theory of Allen and Feldman, in r²SCAN+rVV10 without spin, by our plane-wave PAW DFT code. That relaxed the cell's atoms again at its volume, to 0.003 eV/Å, and found its force constants by perturbation theory, at 500 eV and Γ. They were interpolated to 4×4×4 wavevectors, with the long-ranged forces of the Born charges. A mode's diffusivity sums its couplings to the others by the heat flux, and we gave that sum's delta function a Gaussian's standard deviation of 1.2 meV, which is four spacings of the lower half of the modes. The modes have Bose–Einstein statistics, and the structure is frozen at every temperature. Anharmonicity, the long free paths of sound waves, any electrons' heat and a film's interfaces are left out.", "known_error": "It usually reads low, and it failed its check on films. For about 55 bulk oxide glasses at room temperature, it gave a median 0.8 of the measured value, and 0.65 to 1.1 for eight in ten. About a quarter of those were measured as diffusivities, which we multiplied by our own heat capacities. For 19 oxide and nitride films the median was 0.8 too, but that range was 0.5 to 1.6, and it predicted the changes between one laboratory's films no better than assuming none. In–Zn and In–Ga–Zn oxides read 0.45 to 0.75, and no oxide of Hf or Zr could be checked. Other temperatures are nearly unchecked, and the cold values can be much lower still, as Si₃N₄'s was at 100 K.", "at_300_k_w_per_m_k": 0.825, "along_x_y_and_z_at_300_k_w_per_m_k": [0.818, 0.871, 0.784], "by_temperature_w_per_m_k": {"100 K": 0.419, "150 K": 0.576, "200 K": 0.686, "250 K": 0.765, "300 K": 0.825, "400 K": 0.903, "500 K": 0.95, "600 K": 0.979}}, "dielectric_response": {"method": "Perturbation theory in r²SCAN+rVV10 by our DFT code, on a shifted 2×2×2 mesh, with the ions' part from the harmonic modes at Γ. One soft mode can dominate that part in a cell.", "known_error": "These weren't themselves checked against measurements. In 356 oxide cells both constants were a median 2% above those of a method in VASP, whose static constant erred by about 25% against measured oxides. That one was 1.6 to 1.8 times too high for five of nine films with much La or Zr, and only 0.4 to 0.6 of the four highest measured constants, those of Nb₂O₅, SrTa₂O₆, LaLuO₃ and a bismuth borate.", "electronic_dielectric_constant": 4.1, "static_dielectric_constant": 15.9, "mean_born_charges_e": {"Ge": 3.83, "Hf": 5.37, "Nb": 6.06, "O": -2.25, "Ti": 4.93}}, "run_times": ["r²SCAN+rVV10 relaxation, perturbation theory with a field and Allen–Feldman sums in our DFT code (99 atoms): 567 s on 16 vCPUs (AMD EPYC)."]}